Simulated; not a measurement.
{"formula": "Sc3Ru2Ga4", "space_group": "C2/m", "property": "Bader charges", "method": {"name": "r²SCAN, with Bader's analysis of the density", "program": "our DFT code", "known_error": "In our tests on over 100 crystals, our DFT code's and VASP's mean charges of an element differed by 0.01 e in the median, and by about 0.3 e at most, in perchlorates, where our DFT code's match a calculation with all the electrons."}, "notes": ["Sites are numbered by element in the order of the structure's list, and are given only where an element's atoms differ by 0.05 e or more.", "A Bader charge is not an oxidation state: in a salt it's usually smaller, and in an alloy it also counts how the atoms share the space.", "Our own script averages the atoms' charges, and gives any maximum of the density on a bond between two like atoms of a non-metal or metalloid to those atoms.", "Electrons between the atoms, as in an electride, count as an atom's unless the density has a maximum there."], "structure": {"cell": {"a": 10.195, "b": 4.322, "c": 8.1, "beta": 121.27}, "sites": [["Sc", "2a", 0, 0, 0], ["Sc", "4i", 0.3379, 0, 0.3275], ["Ru", "4i", 0.3669, 0, 0.6908], ["Ga", "4i", 0.0753, 0, 0.4059], ["Ga", "4i", 0.3168, 0, 0.9706]], "relaxed_in": "r²SCAN", "starting_structure": "a calculated one from the Alexandria database"}, "values": {"mean_charges_e": {"Sc": 1.52, "Ru": -1.32, "Ga": -0.48}, "charges_of_unlike_sites_e": {"Ga1": -0.34, "Ga2": -0.62}, "mean_basin_volumes_Å3": {"Sc": 11.0, "Ru": 22.3, "Ga": 18.7}}, "ground_state": {"method": "r²SCAN", "program": "our DFT code", "energy_above_hull_meV_per_atom": 40, "magnetic_order": "none"}, "run_times": {"this_property": ["Our DFT code, r²SCAN single point with Bader charges (9 atoms, 576 k-points): 21 s on 16 vCPUs (Intel Xeon)."]}}